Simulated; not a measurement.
{"formula": "Cu2CoF9", "space_group": "C2/m", "property": "magnetic ground state among collinear orders", "method": {"name": "r²SCAN+U (U = 2.3 eV on Co)", "program": "dft", "known_error": "On oxides and halides with a U in our tests, it told rightly whether a magnet has a net moment or is an antiferromagnet in 158 of 184, missed measured ordered moments by 0.3 μB on average, and gave an order to 10 of 11 that really have none. Its competing phases and elements may have used one too. Put on one zero, their energies agreed within 0.13 meV per atom in nine of ten, but about one magnetic run in fifty ended in another state."}, "notes": ["The moments are spins alone, and a site's is that within a sphere whose radius is about 0.4 of its atom's shortest bond.", "A label such as F3 counts that element's sites, in the structure's order.", "With a U, an order of the d orbitals can distort a crystal far more than it really does."], "caution": "Some of these results are doubtful; see the notes after them.", "structure": {"cell": {"a": 9.177, "b": 5.326, "c": 6.467, "beta": 90.49}, "sites": [["Cu", "4i", 0.334, 0, 0.6647], ["Co", "2a", 0, 0, 0], ["F", "2d", 0, 0.5, 0.5], ["F", "4f", 0.25, 0.25, 0.5], ["F", "4i", 0.1714, 0, 0.8357], ["F", "8j", 0.08, 0.2518, 0.1676]], "relaxed_in": "r²SCAN+U (U = 2.3 eV on Co)", "starting_structure": "a calculated one, made by putting other elements into a structure from the Materials Project or the Crystallography Open Database and relaxing it with the learned potential PET-OMat"}, "values": {"magnetic_order": "antiferromagnetic", "kind_of_order_is_decided_in_this_method": true, "net_moment_μB_per_formula_unit": 0.0, "site_moments_μB": {"Cu": [1.12, -1.12], "Co": [3.02, -3.02], "F3": [0.03, -0.03]}, "list_of_orders": [{"order": "the ground state's order (spins opposed in all of the Co–Cu pairs at 3.75 Å, all of the Cu–Cu pairs at 3.76 Å and all of the Co–Cu pairs at 3.77 Å)", "energy_meV_per_magnetic_atom": -158}, {"order": "parallel spins on Cu and Co with the smaller Cu opposed", "energy_meV_per_magnetic_atom": -48}, {"order": "spins opposed in all of the Co–Cu pairs at 3.75 Å, 2/3 of the Cu–Cu pairs at 3.76 Å and none of the Co–Cu pairs at 3.77 Å", "energy_meV_per_magnetic_atom": -27}, {"order": "Co opposed to Cu (spins opposed in all of the Co–Cu pairs at 3.75 Å, none of the Cu–Cu pairs at 3.76 Å and all of the Co–Cu pairs at 3.77 Å)", "energy_meV_per_magnetic_atom": 0}]}, "ground_state": {"method": "r²SCAN+U", "program": "dft", "energy_above_hull_meV_per_atom": 36}, "notes_on_the_results": {"notes": ["By their coarse meshes of k-points, the list's energies can be several meV off.", "The crystal's structure is within 0.1 Å of space group P-3m1.", "The crystal's relaxation began in space group P-3m1 with 12 atoms in the primitive cell, and didn't keep that symmetry.", "Spins are opposed in all of the Cu–Cu pairs at 3.73 Å and in all of the Co–Cu pairs at 3.75 Å. The spins form alternating (001) layers, 2.2 Å apart. The pairs that F bridges at over 140° are Cu–F–Cu at 3.73 Å (180°), all opposed; and Co–F–Cu at 3.75 Å (178°) and 3.77 Å (178°), all opposed.", "This is the lowest state found from 14 collinear starts. The list's distances and energies, per Cu or Co atom, are from rougher runs with fewer k-points, on the structure relaxed from parallel spins. With the two compared states relaxed and with the full k-points, this state lies 161 meV per Cu or Co atom below the state that parallel spins led to. Some spins of a parallel start turned over by themselves, so there is no relaxed parallel state to compare with. The list leaves out further states, from −22 up.", "The electrons with a U may settle in several states, and this is the lowest that a search found in this cell. The orbitals with a U have less symmetry than the starting structure, and the atoms were free to follow.", "The crystal has moments on Cu, which has no U, and in our tests on such compounds the gap in r²SCAN+U was typically a third of HSE06's."]}}